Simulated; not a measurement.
{"title": "PF₃ breaking the last Si–O back bond of (*O)SiF₃, on amorphous SiO₂ with 4.1 OH per nm² (after 2 HF), at site 1", "sort": "cleavage of the last back bond", "process": "chemical etching, by neutral molecules or atoms in a vacuum, with no ions, light or solvent", "equation": "(*O)SiF₃ + PF₃(g) → *OPF₂ + SiF₄(g)", "notation": "A star marks an atom that is bound to the rest of the solid, a dot a dangling bond, and (g) one molecule or atom in the gas.", "surface": "amorphous SiO₂ with 4.1 OH per nm². On the reacting Si atom, F took the place of OH. The surface had already been through (*O)₃SiF + HF(g) → (*O)₂SiF₂ + *OH. Then came (*O)₂SiF₂ + HF(g) → (*O)SiF₃ + *OH. Each earlier step gave the lowest such product that a search found, whatever its barrier. The values are those of this slab's site 1 alone, and a glass's other sites can differ widely, even with the same formula.", "molecules": ["PF₃, phosphorus trifluoride"], "series": [{"series": "A molecule breaks one of a surface atom's bonds (the proton's relay: none; the surface: amorphous SiO₂ with 4.1 OH per nm²; the site: 1; the bond: to *O (a back bond); the atom's end groups: F₃; the atom's bonds to the solid: 1; the earlier steps: 2 × HF)", "what_changes": "the etchant", "here": "PF₃"}, {"series": "A molecule breaks one of a surface atom's bonds (the etchant: PF₃; the proton's relay: none; the atom's end groups: F₃; the atom's bonds to the solid: 1; the earlier steps: 2 × HF; the kind of bond: one to the solid)", "what_changes": "the surface and its site", "here": "amorphous SiO₂ with 4.1 OH per nm²; site 1; (*O)SiF₃; bond to *O (a back bond)"}, {"series": "A molecule breaks one of a surface atom's bonds (the etchant: PF₃; the proton's relay: none; the surface: amorphous SiO₂ with 4.1 OH per nm²; the site: 1; the atom's end groups at first: F; the kind of bond: one to the solid; the earlier steps' gas: HF)", "what_changes": "the number of earlier steps on that atom", "here": "2, (*O)SiF₃, bond to *O (a back bond)"}], "method": {"slab": "The slab was cut from a glass that the learned potential PET-MAD-S 1.6 quenched from the melt, and that r²SCAN+rVV10 relaxed to zero stress. Its lower part is held, and the cut bonds there are capped with H or OH. That potential chose which silanols to condense, and annealed the top, and r²SCAN+rVV10 then chose among several forms. For this record DFT relaxed all but the 34 held atoms of the slab's 104 (Si₂₉H₁₃O₅₉F₃), in a periodic cell of 12.05 by 12.04 Å at 91° (1.45 nm²) that is 27.5 Å high. The cell's sides and the held atoms' places were set beforehand, with our DFT code, another plane-wave PAW code.", "dft": "Plane-wave PAW DFT in VASP 6.6.1, with a cutoff of 500 eV, the Γ point alone, Gaussian smearing of 0.01 eV and a dipole correction. Each gas is one molecule in a box, at the same cutoff. The PAW datasets are VASP's F_GW_new, H_GW, O_GW_new, P_h and Si, whose projectors are applied in real space on slabs. Structures were converged on r²SCAN+rVV10's own forces, to 0.03 eV/Å unless a doubt says otherwise, by our optimiser, in which a learned potential only chooses the next point. Each energy is then a single point from a fresh start, with its total moment held at a whole number. Where a closed shell on a slab had orbitals that polarise easily, or a narrow gap, a start with opposed moments was tried too, and a triplet if that won, if the gap was narrow or, in r²SCAN+rVV10, if one atom had filled and empty levels close together. A molecule with a small gap was tried at other total moments. Other methods began from r²SCAN+rVV10's moments, and on a slab kept an open shell's total. The lowest state is given, and that search can miss a lower one. The values in HSE06-D3(BJ), rev-vdW-DF2 and RPBE are such single points on r²SCAN+rVV10's structures, and not those methods' own minima or saddles. RPBE has no dispersion term, so can put a state that dispersion binds, as it does a large adsorbed molecule, far too high. Short launches in RPBE start each run, seed its spins, and print the charges of r²SCAN+rVV10's orbitals, which they then hold still. Their energies and forces, of which VASP can warn, aren't used. HSE06's exact exchange is on VASP's coarser grid (PRECFOCK = Fast), which by an estimate puts about 1% of such cases off by 0.02 to 0.05 eV, or over 10% of a small value.", "search": "Paths were searched with the potential PET-MAD (PET-MAD-S 1.6, learned from r²SCAN without spin), with D3(BJ) added. From 1 choice of reacting atoms it relaxed 274 poses with the bonds half made, tried to climb from 34 of them to saddles, and drove the bonds from 16 other starts, and found 18 paths, repeats included. 4 of the lowest paths were then tried in DFT. The record gives one that runs downhill from the gas if there is one, and otherwise the lowest, preferring those without side reactions. Each saddle has a negative curvature in DFT, and was followed down on both sides. A lower path, or another reaction altogether, may exist. Any barrier between the gas and the path's start wasn't searched for in DFT. Beside those counts, a second search from 40 new starts, with another learned potential, offered DFT no further path. The lowest product was also sought by a second search, from new starts.", "clusters": "A value “on a cluster” is the slab's in HSE06-D3(BJ), plus the named method's less HSE06-D3(BJ)'s on H3F6OPSi2, which is cut from each structure around the reacting atoms, with H on its 3 cut bonds. A gas is its own cluster. Those runs are PySCF's, all-electron and scalar-relativistic (X2C), with density fitting and no counterpoise correction. The functionals are in x2c-TZVPPall with added diffuse functions, and the VV10 and rVV10 terms are evaluated on densities that were converged without them. CCSD(T) is on restricted Hartree–Fock orbitals in x2c-TZVPPall, with a frozen core, and without the empty natural orbitals that MP2 and HSE06 hardly fill. MP2 adds those orbitals and the step to x2c-QZVPPall with diffuse functions, without extrapolating. Whatever the cluster leaves out, such as most of a molecule's binding by dispersion, stays the hybrid's. As a test of the cut, the change from r²SCAN+rVV10 to HSE06-D3(BJ) in the barrier differs by 0.09 eV between cluster and slab, or 5% of that value. In six steps of deposition, ωB97M-V's values on a cluster lay a mean 0.07 eV (6%) from its values on the whole slab in our DFT code, mostly binding more, and 0.19 eV (25%) for one adsorption.", "zero_point_terms": "They are harmonic, from the vibrations of 10 atoms at and around the reacting bonds, with all the others held. DFT's are from central differences of 0.03 Å, which soften the turning of an X–H, so that a free H₂'s or HF's reads up to about 200i cm⁻¹. "}, "known_errors": ["Where 17 saddles from the same search were set against experiments, mostly for small molecules on silicon and metals, r²SCAN+rVV10's energy from the gas was off by 0.38 eV on average (70% of their mean size), and too low in 16. Against seven measured activation energies of eliminations from silanes, halodisilanes and germanes in the gas, r²SCAN+rVV10 with zero-point terms was off by 0.18 eV on average (8%), and missed our mark on the changes between like reactions (0.28 eV off, or about 100% of their mean size). On those molecules ωB97M-V (7%) and CCSD(T) (5%) met our marks. The highest step of one atom's removal didn't predict the measured activation energies of eight whole etches of Si and SiO₂, and missed our mark. Three of those, all by halogens or their atoms, had a stage for which no path to a stable product was found, and the other five were off by 0.8 eV on average (about 80%). These checks, and any counts of repeated searches, are from calculations in our DFT code, another code. The quickest 26 of 28 steps that were searched afresh in both codes had the same sort of outcome, though in one a search found only a part of the path. Their r²SCAN+rVV10 barriers and other energies differed by a mean 0.018 eV (under 2%), and by at most 0.05 eV but for two reaction energies (0.13 and 0.28 eV), whose searches probably found different products. The other 2 weren't compared.", "In a random 44 steps with a whole barrier, a harder search from another seed moved that by a mean 0.04 eV (3%), and lowered no highest saddle by over 0.05 eV, but in two it found only a barrier 0.3 or 0.5 eV (5 or 48%) higher. Of eight with a partial or stray path, it lowered one by 1.05 eV (75% of those barriers' mean). Of 11 with no barrier, it gave a saddle in one. ", "Energies are electronic ones, extrapolated to no smearing, with no zero-point, thermal or entropy terms and no spin–orbit coupling. They hold for this slab and coverage, and the slab's size wasn't varied for this case.", "A surface that earlier steps prepared may not be in its lowest form. "], "doubts": ["This is one patch of 1.5 nm² of one glass, whose sites differ from each other and from other patches'. It has strained small rings, and hollows about 5 Å deep.", "Some of these results are doubtful; see the notes after them."], "reacting_bonds": {"mechanism_searched": "The reacting Si atom gains F, and the O atom from which it parts gains PF₂.", "site_and_mechanism": "directly", "bonds_to_form": ["Si74–F106", "O78–P105"], "bonds_to_break": ["F106–P105", "Si74–O78"]}, "outcome": "One saddle was found on the path.", "values": [{"quantity": "barrier", "definition": "The energy of the saddle less that of the adsorbed complex. The path itself starts 0.40 eV above the latter, and no barrier between those two was calculated.", "eV": {"r²SCAN+rVV10": 1.77, "CCSD(T) on a cluster": 1.99, "HSE06-D3(BJ)": 1.88, "rev-vdW-DF2": 1.57, "RPBE": 1.77, "ωB97M-V on a cluster": 1.8}, "agreement": "The slab's 3 methods with dispersion span 0.31 eV, or 18% of r²SCAN+rVV10's value.", "zero_point_term_to_add_eV": {"r²SCAN+rVV10": -0.02}}, {"quantity": "saddle's energy from the gas", "definition": "The energy of the saddle less that of the reactants apart. It's negative where the saddle lies below the gas's level.", "eV": {"r²SCAN+rVV10": 1.38, "CCSD(T) on a cluster": 1.68, "HSE06-D3(BJ)": 1.55, "rev-vdW-DF2": 1.28, "RPBE": 2.08, "ωB97M-V on a cluster": 1.46}, "agreement": "The slab's 3 methods with dispersion agree on the sign, and span 0.27 eV, or 20% of r²SCAN+rVV10's value. RPBE, without dispersion, has the same sign as r²SCAN+rVV10.", "zero_point_term_to_add_eV": {"r²SCAN+rVV10": 0.01}}, {"quantity": "reverse barrier", "definition": "The energy of the saddle less that of the path's end.", "eV": {"r²SCAN+rVV10": 1.3, "CCSD(T) on a cluster": 1.56, "HSE06-D3(BJ)": 1.41, "rev-vdW-DF2": 1.12, "RPBE": 1.44, "ωB97M-V on a cluster": 1.34}, "agreement": "The slab's 3 methods with dispersion span 0.29 eV, or 22% of r²SCAN+rVV10's value.", "zero_point_term_to_add_eV": {"r²SCAN+rVV10": -0.01}}, {"quantity": "largest rise", "definition": "Each method's own largest rise from one state to a later one, between the reactants and the products, among the states that it calculated. In r²SCAN+rVV10 it's from the adsorbed complex to the saddle.", "eV": {"r²SCAN+rVV10": 1.77, "CCSD(T) on a cluster": 1.99, "HSE06-D3(BJ)": 1.88, "rev-vdW-DF2": 1.57, "RPBE": 2.08, "ωB97M-V on a cluster": 1.8}, "agreement": "The slab's 3 methods with dispersion span 0.31 eV, or 18% of r²SCAN+rVV10's value.", "zero_point_term_to_add_eV": {"r²SCAN+rVV10": -0.02}}, {"quantity": "adsorption energy", "definition": "The energy of the adsorbed complex less that of the reactants apart. It's negative where the gas binds, before it reacts. Only places near the reacting sites were searched.", "eV": {"r²SCAN+rVV10": -0.39, "CCSD(T) on a cluster": -0.31, "HSE06-D3(BJ)": -0.33, "rev-vdW-DF2": -0.29, "RPBE": 0.31, "ωB97M-V on a cluster": -0.34}, "agreement": "The slab's 3 methods with dispersion agree on the sign, and span 0.10 eV, or 26% of r²SCAN+rVV10's value. RPBE, without dispersion, has the opposite sign to r²SCAN+rVV10.", "zero_point_term_to_add_eV": {"r²SCAN+rVV10": 0.02}}, {"quantity": "reaction energy", "definition": "The energy of the products apart less that of the reactants apart. It's negative where the step releases energy. The surface after was relaxed from this path's end, and may not be in its lowest form.", "eV": {"r²SCAN+rVV10": 0.41, "CCSD(T) on a cluster": 0.35, "HSE06-D3(BJ)": 0.37, "rev-vdW-DF2": 0.36, "RPBE": 0.21, "ωB97M-V on a cluster": 0.39}, "agreement": "The slab's 3 methods with dispersion agree on the sign, and span 0.05 eV, or 12% of r²SCAN+rVV10's value. RPBE, without dispersion, has the same sign as r²SCAN+rVV10.", "zero_point_term_to_add_eV": {"r²SCAN+rVV10": 0.0}}, {"quantity": "reaction energy to the lowest product found", "definition": "The same equation's energy, to the lowest product of a separate search over sites and conformers, which a learned potential proposed and DFT relaxed. No path to that product was calculated. This case's series take this value. Its route or site: directly. In it O78 is bonded to P105 and Si71; P105 is bonded to O78, F107 and F108.", "eV": {"r²SCAN+rVV10": 0.07, "HSE06-D3(BJ)": 0.06, "rev-vdW-DF2": 0.03, "RPBE": 0.02}, "agreement": "The slab's 3 methods with dispersion agree on the sign, and span 0.04 eV."}, {"quantity": "reaction energy before anything leaves", "definition": "The energy of the path's end less that of the reactants apart.", "eV": {"r²SCAN+rVV10": 0.08, "CCSD(T) on a cluster": 0.12, "HSE06-D3(BJ)": 0.14, "rev-vdW-DF2": 0.16, "RPBE": 0.63, "ωB97M-V on a cluster": 0.12}, "agreement": "The slab's 3 methods with dispersion agree on the sign, and span 0.08 eV. RPBE, without dispersion, has the same sign as r²SCAN+rVV10.", "zero_point_term_to_add_eV": {"r²SCAN+rVV10": 0.02}}, {"quantity": "desorption energy of what leaves", "definition": "The energy of the products apart less that of the path's end. It includes the surface's relaxation afterwards, and no barrier to it was searched for. In r²SCAN+rVV10 its surface after the step lies 0.34 eV above the lowest product found, so a better way to the gas may need up to that much less.", "eV": {"r²SCAN+rVV10": 0.33, "CCSD(T) on a cluster": 0.24, "HSE06-D3(BJ)": 0.24, "rev-vdW-DF2": 0.19, "RPBE": -0.42, "ωB97M-V on a cluster": 0.27}, "agreement": "The slab's 3 methods with dispersion agree on the sign, and span 0.14 eV, or 42% of r²SCAN+rVV10's value. RPBE, without dispersion, has the opposite sign to r²SCAN+rVV10.", "zero_point_term_to_add_eV": {"r²SCAN+rVV10": -0.02}}], "rate_constants": {"about": "log₁₀ of rates in s⁻¹ over one saddle at one site, by harmonic transition-state theory. Each takes its method's energies, and r²SCAN+rVV10's quantum vibrations of the atoms that the zero-point terms cover, with those under 50 cm⁻¹ raised to that. The spread is that of the methods with dispersion. It isn't the whole error, since tunnelling, other paths, anharmonic motion and the other atoms' entropy are left out. None is given where a barrier is too low for the theory, or from a molecule that the method binds by under 3kT. They haven't been checked against measurements, and aren't rates of growth or etching.", "tables": [{"of": "From the gas over the saddle. It's for a free site and an ideal gas at 1 Torr, and holds while adsorbed molecules mostly desorb again. None is given where they would mostly fill the site.", "rates": [{"celsius": 25, "log10_per_second": {"r²SCAN+rVV10": -23.5, "CCSD(T) on a cluster": -28.5, "HSE06-D3(BJ)": -26.4, "rev-vdW-DF2": -21.8, "RPBE": -35.3, "ωB97M-V on a cluster": -24.9}, "spread_in_decades": 6.7}, {"celsius": 250, "log10_per_second": {"r²SCAN+rVV10": -13.2, "CCSD(T) on a cluster": -16.0, "HSE06-D3(BJ)": -14.8, "rev-vdW-DF2": -12.2, "RPBE": -19.9, "ωB97M-V on a cluster": -13.9}, "spread_in_decades": 3.8}, {"celsius": 600, "log10_per_second": {"r²SCAN+rVV10": -7.5, "CCSD(T) on a cluster": -9.2, "HSE06-D3(BJ)": -8.5, "rev-vdW-DF2": -6.9, "RPBE": -11.5, "ωB97M-V on a cluster": -7.9}, "spread_in_decades": 2.3}]}, {"of": "From the adsorbed complex over the saddle. The molecule can desorb instead, so this doesn't rank gases by how readily they react.", "rates": [{"celsius": 25, "log10_per_second": {"r²SCAN+rVV10": -18.2, "CCSD(T) on a cluster": -21.8, "HSE06-D3(BJ)": -19.9, "rev-vdW-DF2": -14.7, "RPBE": null, "ωB97M-V on a cluster": -18.7}, "spread_in_decades": 7.1}, {"celsius": 250, "log10_per_second": {"r²SCAN+rVV10": -5.4, "CCSD(T) on a cluster": -7.5, "HSE06-D3(BJ)": -6.4, "rev-vdW-DF2": -3.5, "RPBE": null, "ωB97M-V on a cluster": -5.7}, "spread_in_decades": 4.0}, {"celsius": 600, "log10_per_second": {"r²SCAN+rVV10": 1.3, "CCSD(T) on a cluster": 0.1, "HSE06-D3(BJ)": 0.7, "rev-vdW-DF2": 2.5, "RPBE": null, "ωB97M-V on a cluster": 1.1}, "spread_in_decades": 2.4}]}, {"of": "Backwards from the path's end over the saddle. The molecule can desorb instead, so this doesn't rank gases by how readily they react.", "rates": [{"celsius": 25, "log10_per_second": {"r²SCAN+rVV10": -10.4, "CCSD(T) on a cluster": -14.9, "HSE06-D3(BJ)": -12.4, "rev-vdW-DF2": -7.4, "RPBE": null, "ωB97M-V on a cluster": -11.1}, "spread_in_decades": 7.5}, {"celsius": 250, "log10_per_second": {"r²SCAN+rVV10": -1.2, "CCSD(T) on a cluster": -3.7, "HSE06-D3(BJ)": -2.3, "rev-vdW-DF2": 0.6, "RPBE": null, "ωB97M-V on a cluster": -1.5}, "spread_in_decades": 4.3}, {"celsius": 600, "log10_per_second": {"r²SCAN+rVV10": 3.8, "CCSD(T) on a cluster": null, "HSE06-D3(BJ)": null, "rev-vdW-DF2": null, "RPBE": null, "ωB97M-V on a cluster": 3.6}}]}]}, "states": {"about": "All of these are r²SCAN+rVV10's, unless a key names another method. An atom's number is its place in the cell, and a bonded neighbour is any atom within about 1.3 times the sum of the covalent radii, which at a saddle can be a mere contact. Energies count from the surface before the step, with any arriving gas far away. An imaginary wavenumber is from DFT's curvature along a direction that the optimiser's model gave, so its size is roughly a lower limit. A slab's gap and edges are those of the whole thin slab at its k-points, surface states and underside included, so they aren't the material's own. Where a molecule has no bound empty level, its LUMO is a state of its box. The dipole is the whole cell's, and is positive where its positive end is on top. Bader's charges are from VASP's smooth valence density, in basins that critic2 found, and in tests lay up to 0.23 e from those of our DFT code (about 6% of Si's, and 10% of H's). ", "in_order": [{"state": "the surface before the step", "is": "a minimum", "lengths_Å": {"Si74–O78": 1.6}, "bonded_neighbours_Å": {"Si74": "F100 1.56, F103 1.57, F101 1.57, O78 1.60", "O78": "Si74 1.60, Si71 1.63"}, "bader_charges_e": {"Si74": 3.28, "O78": -1.62}, "gap_eV": {"r²SCAN+rVV10": 6.43, "HSE06-D3(BJ)": 7.52}, "band_edges_from_the_vacuum_eV": {"r²SCAN+rVV10": {"highest_filled": -8.19, "lowest_empty": -1.76}, "HSE06-D3(BJ)": {"highest_filled": -9.15, "lowest_empty": -1.62}}, "dipole_e_Å": -0.34, "angles_deg": {"Si74–O78–Si71": 142}}, {"state": "the arriving gas", "is": "a molecule of PF₃", "lengths_Å": {"F106–P105": 1.57}, "bonded_neighbours_Å": {"P105": "F106 1.57, F107 1.57, F108 1.57", "F106": "P105 1.57"}, "bader_charges_e": {"P105": 2.4, "F106": -0.8}, "homo_lumo_gap_eV": {"r²SCAN+rVV10": 7.1, "HSE06-D3(BJ)": 8.04}}, {"state": "the adsorbed complex", "is": "a minimum off the path, the lowest that was found with the gas whole, which may lie at another site", "energy_eV": -0.39, "lengths_Å": {"F106–P105": 1.58, "P105–O80": 3.01, "F108–H93": 2.32}, "bonded_neighbours_Å": {"O80": "Si75 1.63, Si79 1.65", "H93": "O92 0.96", "P105": "F107 1.57, F106 1.58, F108 1.59", "F106": "P105 1.58", "F108": "P105 1.59"}, "bader_charges_e": {"O80": -1.62, "H93": 0.67, "P105": 2.4, "F106": -0.8, "F108": -0.81, "sum over the atoms from the gas": 0.0}, "gap_eV": {"r²SCAN+rVV10": 6.36, "HSE06-D3(BJ)": 7.29}, "dipole_e_Å": -0.48}, {"state": "the path's start", "is": "a minimum", "energy_eV": 0.01, "lengths_Å": {"Si74–F106": 2.99, "O78–P105": 3.66, "F106–P105": 1.58, "Si74–O78": 1.59}}, {"state": "the saddle", "is": "a saddle", "energy_eV": 1.38, "lengths_Å": {"Si74–F106": 1.67, "O78–P105": 2.15, "F106–P105": 2.42, "Si74–O78": 1.72}, "angles_deg": {"P105–F106–Si74": 101, "O78–Si74–F106": 84, "F106–P105–O78": 59, "Si74–O78–P105": 110}, "bonded_neighbours_Å": {"Si74": "F101 1.59, F100 1.61, F106 1.67, F103 1.69, O78 1.72", "O78": "Si71 1.67, Si74 1.72, P105 2.15", "P105": "F107 1.55, F108 1.56, O78 2.15", "F106": "Si74 1.67"}, "bader_charges_e": {"Si74": 3.3, "O78": -1.52, "P105": 2.25, "F106": -0.82}, "gap_eV": {"r²SCAN+rVV10": 4.32, "HSE06-D3(BJ)": 5.57}, "dipole_e_Å": -0.65}, {"state": "the path's end", "is": "a minimum", "energy_eV": 0.08, "lengths_Å": {"Si74–F106": 1.56, "O78–P105": 1.62, "F106–P105": 3.8, "Si74–O78": 3.11}, "bonded_neighbours_Å": {"Si74": "F101 1.55, F106 1.56, F100 1.57, F103 1.57", "O78": "P105 1.62, Si71 1.64", "P105": "F107 1.58, F108 1.60, O78 1.62", "F106": "Si74 1.56"}, "bader_charges_e": {"Si74": 3.29, "O78": -1.56, "P105": 2.36, "F106": -0.82}, "gap_eV": {"r²SCAN+rVV10": 5.31, "HSE06-D3(BJ)": 6.2}, "dipole_e_Å": -0.49}, {"state": "the surface after the step", "is": "a minimum", "lengths_Å": {"O78–P105": 1.61}, "bonded_neighbours_Å": {"O78": "P105 1.61, Si71 1.63", "P105": "F107 1.58, F108 1.61, O78 1.61"}, "bader_charges_e": {"O78": -1.56, "P105": 2.36}, "gap_eV": {"r²SCAN+rVV10": 5.25, "HSE06-D3(BJ)": 6.1}, "band_edges_from_the_vacuum_eV": {"r²SCAN+rVV10": {"highest_filled": -7.17, "lowest_empty": -1.92}, "HSE06-D3(BJ)": {"highest_filled": -7.9, "lowest_empty": -1.79}}, "dipole_e_Å": -0.46}, {"state": "the leaving gas", "is": "a molecule of SiF₄", "lengths_Å": {"Si74–F106": 1.56}, "bonded_neighbours_Å": {"Si74": "F103 1.56, F101 1.56, F100 1.56, F106 1.56", "F106": "Si74 1.56"}, "bader_charges_e": {"Si74": 3.3, "F106": -0.82}, "homo_lumo_gap_eV": {"r²SCAN+rVV10": 10.5, "HSE06-D3(BJ)": 11.51}}]}, "structures": {"about": "Positions in Å of the reacting groups and the atoms that hold them, with the vacuum along +z. The minima and saddles are r²SCAN+rVV10's. The slab is periodic in its plane, so two bonded atoms may be printed a cell apart.", "the path's start": "Si71 10.86 0.40 14.54; Si74 9.58 1.59 16.90; O78 9.78 0.51 15.76; F100 8.19 2.32 16.90; F101 9.84 1.01 18.33; F103 10.63 2.77 16.69; P105 7.95 -1.93 17.78; F106 7.50 -0.43 17.62; F107 6.53 -2.59 17.58; F108 7.94 -1.96 19.36", "the saddle": "Si71 10.95 0.44 14.52; Si74 9.57 1.62 16.98; O78 9.92 0.38 15.83; F100 8.36 2.69 16.95; F101 10.54 1.71 18.23; F103 10.52 2.67 16.06; P105 9.49 -1.56 16.67; F106 8.58 0.46 17.66; F107 8.38 -1.99 17.66; F108 10.61 -1.30 17.73", "the path's end": "Si71 10.87 0.31 14.54; Si74 9.43 2.90 17.31; O78 9.84 0.21 15.80; F100 9.22 4.33 17.91; F101 10.12 2.00 18.37; F103 10.38 3.05 16.07; P105 9.63 -1.07 16.78; F106 8.03 2.37 16.89; F107 8.56 -0.40 17.72; F108 10.90 -0.79 17.72"}, "notes_on_the_results": {"doubts": ["The path's start lies 0.40 eV above the adsorbed complex. No path up to it was converged, so a higher saddle may lie there."]}, "run_times": ["search for the lowest product with the learned potential PET-MAD and D3(BJ), 3 runs (102 to 108 atoms): 572 to 700 s each on 16 vCPUs (AMD EPYC).", "relaxations with the learned potential PET-MAD and D3(BJ) (104 atoms): 685 s on 8 vCPUs (Intel Xeon).", "search for the step's paths with the learned potential PET-MAD and D3(BJ) (108 atoms): 5,420 s on 16 vCPUs (AMD EPYC).", "starts for a second search with the learned potential PET-MAD and D3(BJ) (108 atoms): 366 s on 8 vCPUs (AMD EPYC).", "searches for saddles and their ends with a learned potential, and not DFT (108 atoms): 74 s on one shared H100.", "first guesses at the step's saddles with the learned potential PET-MAD and D3(BJ) (108 atoms): 484 s on 16 vCPUs (AMD EPYC).", "relaxations with a learned potential, and not DFT (103 atoms): 21 s on one shared H100.", "checks of the proposed structures with the learned potential PET-MAD and D3(BJ) (108 atoms): 57 s on 8 vCPUs (Intel Xeon).", "single points of a molecule or a capped cluster in HSE06-D3(BJ), ωB97M-V, r²SCAN+rVV10, in a triple-zeta basis, in PySCF, 7 runs (4 to 13 atoms): 40 to 130 s each on 8 vCPUs (AMD EPYC, Intel Xeon).", "CCSD(T) of a molecule or a capped cluster in a triple-zeta basis, with MP2 in a quadruple-zeta one, in PySCF, 4 runs (4 to 9 atoms): 28 to 114 s each on 8 vCPUs (AMD EPYC, Intel Xeon).", "CCSD(T) of a molecule or a capped cluster in a triple-zeta basis, with MP2 in a quadruple-zeta one, in PySCF, 3 runs (13 atoms): 897 to 1,272 s each on 16 vCPUs (AMD EPYC)."]}